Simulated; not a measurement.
{"formula": "RbIrSbO6", "space_group": "P312", "property": "effective masses", "method": {"name": "r²SCAN without spin–orbit coupling or phonons, as the bare bands' conductivity masses, averaged over each edge's carriers at 300 K", "program": "The DFT code and BoltzTraP2 26.3.1", "known_error": "We have no test on magnets or on bands as narrow as its holes', whose masses depend strongly on the functional, and whose real carriers often hop as small polarons."}, "notes": ["A carrier's mass is the harmonic mean over directions.", "The distance to the next band is the least at one k-point, among the states within 0.1 eV of the edge.", "The masses are averaged over magnetic domains.", "Spin–orbit coupling on its heavy atoms can change the masses markedly.", "The moments are held in their order, which a real crystal may have lost at 300 K. Another order, even of nearly the same energy, can halve or double a heavy mass.", "Values are capped at 50 mₑ. A heavier mass is only rough, and the interpolation's noise can make it far too light.", "The remaining notes are on the crystal's structure and ground state.", "The magnetic orders were compared without spin–orbit coupling, which is strong on Ir, and can change which is lowest.", "r²SCAN can choose the wrong magnetic order, or give one to a crystal that really has none."], "caution": "Some of these results are doubtful; see the notes after them.", "structure": {"cell": {"a": 5.254, "c": 6.354}, "sites": [["Rb", "1a", 0, 0, 0], ["Ir", "1d", "1/3", "2/3", 0.5], ["Sb", "1f", "2/3", "1/3", 0.5], ["O", "6l", 0.0101, 0.385, 0.3292]], "relaxed_in": "r²SCAN", "starting_structure": "a calculated one from the Alexandria database"}, "values": {"electron_mass_mₑ": 2.1, "electron_masses_by_direction_mₑ": {"in the ab plane": 1.5, "along c": 15}, "electron_density_of_states_mass_mₑ": 2.8, "effective_density_of_conduction_states_at_300_K_per_cm3": 1.1e+20, "distance_to_the_next_conduction_band_of_its_spin_eV": 0.46, "hole_mass_mₑ": 7.0, "hole_masses_by_direction_mₑ": {"in the ab plane": 4.7, "along c": "over 50"}, "hole_density_of_states_mass_mₑ": 8.1, "effective_density_of_valence_states_at_300_K_per_cm3": 5.8e+20, "distance_to_the_next_valence_band_of_its_spin_eV": 0.1}, "ground_state": {"method": "r²SCAN", "program": "dft", "energy_above_hull_meV_per_atom": 59, "magnetic_order": "antiferromagnetic", "kind_of_order_is_decided_in_this_method": false}, "notes_on_the_results": {"notes": ["Holes: 4.71 mₑ in the ab plane and 150 along c, with a harmonic mean of 6.96. Their density-of-states mass, with all bands and valleys, is 8.09 mₑ. At the edge's own wavevector, the next band of its spin lies 0.23 eV lower. Among the states within 0.1 eV of the edge, that vertical distance falls to about 0.10 eV.", "The gap of these bands, 0.54 eV, is well under HSE06's, 1.74, but HSE06 can overstate the gaps of such compounds, so either may be the nearer.", "The real crystal may be a metal, without these band edges.", "The magnetic cell is twice as large as the crystal's primitive cell. That folds the bands, so the next band can be the same one, brought from another wavevector.", "The remaining notes are on the crystal's structure and ground state.", "The magnetic order is undecided, since the states that were compared may fill their orbitals differently.", "Without a U, the gap in r²SCAN of a compound with moments on an open d shell can be several times too narrow."]}, "run_times": {"this_property": ["r²SCAN single point with band energies, 5 runs (18 atoms, 120 k-points, spin-polarised): from 62 s (bands at 62 k-points) to 2.0 min (bands at 320 k-points) on 16 vCPUs (Intel Xeon), summing to 8.0 min.", "BoltzTraP2, band interpolation and Boltzmann transport (18 atoms, 8 bands, 582 irreducible k-points): 7 s on 4 vCPUs (AMD EPYC).", "Together these used 2.1 vCPU-hours."]}}